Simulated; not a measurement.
{"formula": "C12H4N2S2", "space_group": "P-1", "property": "Bader charges", "method": {"name": "r²SCAN+rVV10, with Bader's analysis of the density", "program": "our DFT code", "known_error": "In our tests on over 100 crystals, our DFT code's and VASP's mean charges of an element differed by 0.01 e in the median, and by about 0.3 e at most, in perchlorates, where our DFT code's match a calculation with all the electrons."}, "notes": ["Sites are numbered by element in the order of the structure's list, and are given only where an element's atoms differ by 0.05 e or more.", "A Bader charge is not an oxidation state: in a salt it's usually smaller, and in an alloy it also counts how the atoms share the space.", "Our own script averages the atoms' charges, and gives any maximum of the density on a bond between two like atoms of a non-metal or metalloid to those atoms."], "caution": "The crystal's structure or ground state is in some doubt; see the notes after the results.", "values": {"mean_charges_e": {"C": 0.1, "H": 0.12, "N": -1.25, "S": 0.41}, "charges_of_unlike_sites_e": {"C1": 0.95, "C2": 0.21, "C3": 0.95, "C4": 0.05, "C5": 0.01, "C6": 0.01, "C7": -0.26, "C8": 0.01, "C9": 0.02, "C10": -0.26, "C11": -0.26, "C12": -0.23, "H1": 0.09, "H2": 0.1, "H3": 0.14, "H4": 0.15}, "mean_basin_volumes_Å3": {"C": 10.2, "H": 6.5, "N": 22.3, "S": 22.7}}, "structure": {"cell": {"a": 3.757, "b": 7.729, "c": 16.859, "alpha": 98.76, "beta": 94.82, "gamma": 95.57}, "sites": [["C", "2i", 0.0171, 0.3092, 0.1457], ["C", "2i", 0.044, 0.6246, 0.7741], ["C", "2i", 0.0743, 0.2772, 0.2855], ["C", "2i", 0.1878, 0.4687, 0.7544], ["C", "2i", 0.2029, 0.4167, 0.5932], ["C", "2i", 0.2419, 0.384, 0.6736], ["C", "2i", 0.2886, 0.2773, 0.5404], ["C", "2i", 0.2982, 0.3515, 0.8096], ["C", "2i", 0.3261, 0.3449, 0.8933], ["C", "2i", 0.3623, 0.2204, 0.6798], ["C", "2i", 0.4001, 0.2013, 0.7639], ["C", "2i", 0.4497, 0.1914, 0.9092], ["H", "2i", 0.1197, 0.5357, 0.5746], ["H", "2i", 0.2585, 0.4451, 0.9399], ["H", "2i", 0.285, 0.2619, 0.4755], ["H", "2i", 0.4995, 0.1502, 0.9671], ["N", "2i", 0.0758, 0.2539, 0.0809], ["N", "2i", 0.1806, 0.1968, 0.3333], ["S", "2i", 0.4156, 0.1079, 0.5884], ["S", "2i", 0.4702, 0.9437, 0.1769]], "relaxed_in": "r²SCAN+rVV10", "starting_structure": "a measured one from the Crystallography Open Database"}, "ground_state": {"method": "r²SCAN+rVV10", "program": "our DFT code", "energy_above_hull_meV_per_atom": 380, "magnetic_order": "none"}, "notes_on_the_results": {"notes": ["The remaining notes are on the crystal's structure and ground state.", "In r²SCAN+rVV10, a gap as narrow as this crystal's is often half the real one, or less."]}, "run_times": {"this_property": ["Our DFT code, r²SCAN+rVV10 single point with Bader charges (40 atoms, 96 k-points): 40 s on 16 vCPUs (AMD EPYC)."]}}